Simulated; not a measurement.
{"formula": "C18H16Cl4N2O2", "space_group": "P-1", "property": "effective masses", "method": {"name": "r²SCAN+rVV10 without spin–orbit coupling or phonons, as the bare bands' conductivity masses, averaged over each edge's carriers at 300 K", "program": "The DFT code and BoltzTraP2 26.3.1", "known_error": "We have no test on crystals of molecules, whose masses depend strongly on the functional, and whose real carriers often hop as small polarons."}, "notes": ["A carrier's mass is the harmonic mean over directions.", "The distance to the next band is the least at one k-point, among the states within 0.1 eV of the edge.", "Values are capped at 50 mₑ. A heavier mass is only rough, and the interpolation's noise can make it far too light.", "Coordinates of k are in the reciprocal axes of the conventional cell."], "caution": "The crystal's structure or ground state is in some doubt; see the notes after the results.", "structure": {"cell": {"a": 7.751, "b": 7.927, "c": 8.177, "alpha": 64.52, "beta": 81.97, "gamma": 73.97}, "sites": [["C", "2i", 0.0019, 0.4193, 0.2428], ["C", "2i", 0.042, 0.2371, 0.7263], ["C", "2i", 0.1145, 0.6982, 0.1861], ["C", "2i", 0.1369, 0.5206, 0.1716], ["C", "2i", 0.1501, 0.5105, 0.6743], ["C", "2i", 0.1737, 0.3386, 0.6568], ["C", "2i", 0.2995, 0.4399, 0.09], ["C", "2i", 0.3258, 0.2481, 0.0837], ["C", "2i", 0.414, 0.0839, 0.2563], ["H", "2i", 0.0171, 0.2841, 0.234], ["H", "2i", 0.198, 0.226, 0.0661], ["H", "2i", 0.292, 0.2851, 0.5893], ["H", "2i", 0.3364, 0.724, 0.07], ["H", "2i", 0.3308, 0.0822, 0.3763], ["H", "2i", 0.4088, 0.2465, 0.965], ["H", "2i", 0.4285, 0.9463, 0.2493], ["H", "2i", 0.4541, 0.9012, 0.7278], ["O", "2i", 0.2355, 0.8023, 0.1221], ["N", "2i", 0.4218, 0.5393, 0.0337], ["Cl", "2i", 0.0674, 0.028, 0.6982], ["Cl", "2i", 0.3148, 0.6386, 0.5892]], "relaxed_in": "r²SCAN+rVV10", "starting_structure": "a measured one from the Crystallography Open Database"}, "values": {"electron_mass_mₑ": 1.2, "electron_masses_by_direction_mₑ": {"at 20° from the normal to the bc plane": 0.58, "at 20° from [111]": 1.8, "at 13° from the normal to the ac plane": 4.5}, "electron_density_of_states_mass_mₑ": 1.5, "effective_density_of_conduction_states_at_300_K_per_cm3": 4.7e+19, "conduction_bottom_at": "zone-boundary point k = (0, 0.5, 0)", "distance_to_the_next_conduction_band_eV": 1.54, "hole_mass_mₑ": 2.6, "hole_masses_by_direction_mₑ": {"at 6° from [10−1]": 0.94, "at 4° from [101]": 16, "at 3° from the normal to the ac plane": "over 50"}, "hole_density_of_states_mass_mₑ": 6.2, "effective_density_of_valence_states_at_300_K_per_cm3": 3.9e+20, "valence_top_at": "zone-boundary point k = (0.5, 0.5, 0.5)", "distance_to_the_next_valence_band_eV": 0.26}, "ground_state": {"method": "r²SCAN+rVV10", "program": "dft", "energy_above_hull_meV_per_atom": 294, "magnetic_order": "none"}, "notes_on_the_results": {"notes": ["Holes, whose edge lies at the zone-boundary point k = (0.5, 0.5, 0.5): 0.94 mₑ at 6° from [10−1], 16.1 at 4° from [101] and 91 at 3° from the normal to the ac plane, with a harmonic mean of 2.63. Their density-of-states mass, with all bands and valleys, is 6.25 mₑ. At the edge's own wavevector, the next band lies 0.48 eV lower. Among the states within 0.1 eV of the edge, that vertical distance falls to about 0.26 eV.", "The remaining notes are on the crystal's structure and ground state.", "Its volume ends 6% smaller than in the measured structure from which it began. The calculation leaves out thermal and zero-point expansion.", "In our tests on crystals of molecules, so narrow a gap in r²SCAN+rVV10 was typically 25 to 40% narrower than HSE06's, which may itself be too narrow."]}, "run_times": {"this_property": ["r²SCAN+rVV10 single point with band energies, 5 runs (42 atoms, 3×3×3 k-mesh): from 14 s (bands at 71 k-points) to 24 s (bands at 299 k-points) on 16 vCPUs (AMD EPYC), summing to 1.7 min.", "BoltzTraP2, band interpolation and Boltzmann transport (42 atoms, 3 bands, 595 irreducible k-points): 6 s on 4 vCPUs (AMD EPYC).", "Together these used 27 vCPU-minutes."]}}